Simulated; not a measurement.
{"formula": "Ta2AlC", "space_group": "P6_3/mmc", "property": "relaxed structure and ground state", "method": {"name": "r²SCANh", "program": "dft", "in_general": "The crystal is relaxed with density functional theory in a plane-wave PAW code, using r²SCANh, a hybrid of r²SCAN with a tenth of exact exchange, with spin. DFT starts from a learned potential's guess (PET-MAD or PET-OMat) where that lies near the starting structure, and from the starting structure too where the guess goes far. A few collinear magnetic orders are tried wherever a moment survives, and the relaxation keeps the starting symmetry unless such an order lowers it. All this is at 0 K, for perfectly ordered crystals, without zero-point energy, spin–orbit coupling, a Hubbard U or long-range dispersion forces. Here r²SCAN relaxes each crystal first and searches its magnetic orders. r²SCANh then relaxes it again on a coarser k-mesh, and its energy is corrected to the usual mesh by the change that r²SCAN shows between the two. That leaves an error of about 2 meV per atom in an insulator, and up to 20 in a metal. Where both functionals give a crystal no moments and a gap of over 0.15 eV, and r²SCAN shows that the coarser mesh displaces its structure, that is corrected in the same way."}, "notes": ["r²SCANh began from r²SCAN's result, and ran on a coarser k-mesh. Its energy is corrected to the usual mesh by the change that r²SCAN shows between the two, which in a metal leaves it uncertain by 5 to 20 meV per atom."], "values": {"volume_Å3_per_atom": 14.22, "density_g_per_cm3": 11.7, "formation_energy_eV_per_atom": -0.632, "band_gap_eV": 0.0, "magnetic_order": "none"}, "structure": {"cell": {"a": 3.077, "c": 13.878}, "sites": [["Ta", "4f", "1/3", "2/3", 0.5899], ["Al", "2c", "1/3", "2/3", 0.25], ["C", "2a", 0, 0, 0]], "relaxed_in": "r²SCANh", "starting_structure": "a calculated one from the Materials Project", "before_relaxation": {"space_group": "P6_3/mmc", "cell": {"a": 3.08, "c": 13.933}, "sites": [["Ta", "4f", "1/3", "2/3", 0.5899], ["Al", "2c", "1/3", "2/3", 0.25], ["C", "2a", 0, 0, 0]]}}, "notes_on_the_results": {"notes": ["Relaxed Ta₂AlC: space group P6_3/mmc, 8 atoms in the primitive cell, 14.22 Å³ per atom, 11.70 g/cm³", "Neighbours: Ta has 3 C at 2.17 Å, 3 Al at 2.85 Å and 9 Ta (3 at 3.06 and 6 at 3.08 Å). Al has 6 Ta at 2.85 Å and 6 Al at 3.08 Å [anticuboctahedron]. C has 6 Ta at 2.17 Å [CTa₆ octahedron].", "Formation energy: −0.632 eV per atom, from bcc Ta (space group Im-3m), fcc Al (space group Fm-3m) and graphite (space group P6_3/mmc).", "Magnetism: no moments. No lower state with moments came from a search in r²SCAN, or from a start with high spins in r²SCANh.", "r²SCAN had relaxed the crystal to 14.26 Å³ per atom.", "Band gap (r²SCANh): none, so it is a metal."]}, "run_times": {"this_calculation": ["r²SCAN single point, 7 runs (8 atoms): from 3 s (128 k-points, spin-polarised) to 11 s (432 k-points, spin-polarised, light settings) on 4 vCPUs, summing to 38 s.", "r²SCAN relaxation, 2 runs (8 atoms): 10 s (432 k-points, 5 steps) and 12 s (1,024 k-points, 4 steps) on 4 vCPUs.", "r²SCANh single point, 3 runs (8 atoms, 128 k-points): from 23 s to 76 s (spin-polarised) on 16 vCPUs, summing to 2.5 min.", "r²SCANh relaxation (8 atoms, 128 k-points, 6 steps): 95 s on 16 vCPUs (Intel Xeon).", "Together these used 69 vCPU-minutes."]}}